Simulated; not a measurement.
{"formula": "Ni(ClO4)2", "space_group": "R-3", "property": "relaxed structure and formation energy", "method": {"name": "r²SCAN+rVV10", "program": "dft", "known_error": "On layered crystals in our tests, it missed measured formation enthalpies by 0.08 eV per atom and volumes by 1.9% on average. Its competing phases and elements may have used one too. Put on one zero, their energies agreed within 0.13 meV per atom in nine of ten, but about one magnetic run in fifty ended in another state."}, "notes": ["The hull is built from a list of measured and predicted phases of these elements, in the same method. Most of those were relaxed by a learned potential and then loosely by DFT, which in a few left the potential's cell as it was.", "In our tests the cohesive energies of 22 transition metals missed by 0.4 eV per atom on average, and a compound carries its elements' errors in proportion.", "A label such as O1 counts that element's sites, in the structure's order.", "Our list of phases has no other structure of this formula, so none was compared.", "Without a U, the gap in r²SCAN+rVV10 of a compound with moments on an open d shell can be several times too narrow.", "r²SCAN+rVV10 can choose the wrong magnetic order, or give one to a crystal that really has none."], "caution": "Some of these results are doubtful; see the notes after them.", "structure": {"cell": {"a": 4.725, "c": 20.99}, "sites": [["Ni", "3a", 0, 0, 0], ["Cl", "6c", 0, 0, 0.2512], ["O", "6c", 0, 0, 0.1842], ["O", "18f", 0.0132, 0.2968, 0.7243]], "relaxed_in": "r²SCAN+rVV10", "before_relaxation": {"source": "a calculated one from the Materials Project", "space_group": "R-3", "cell": {"a": 4.746, "c": 21.589}, "sites": [["Ni", "3a", 0, 0, 0], ["Cl", "6c", 0, 0, 0.2533], ["O", "6c", 0, 0, 0.1885], ["O", "18f", 0.0172, 0.2962, 0.7229]]}}, "values": {"formation_energy_eV_per_atom": -0.194, "energy_above_hull_meV_per_atom": 164, "cohesive_energy_eV_per_atom": 2.95, "band_gap_eV": 3.09, "gap_is_direct": false, "least_direct_gap_eV": 3.11, "density_g_per_cm3": 3.16, "volume_Å3_per_atom": 12.3, "magnetic_order": "ferromagnetic", "kind_of_order_is_decided_in_this_method": false, "net_moment_μB_per_formula_unit": 2.0, "dimensions_of_bonding": 2, "is_polar": false, "nearest_neighbours_Å": {"Cl–O": 1.41, "Ni–O": 2.04}, "neighbours": {"Ni": "6 O at 2.04 Å [NiO₆ octahedron]", "Cl": "4 O (1 at 1.41 and 3 at 1.46 Å)", "O1": "1 Cl at 1.41 Å", "O2": "1 Cl at 1.46 Å and 1 Ni at 2.04 Å (Cl–O–Ni 133°)"}, "lowest_mixture_of_other_formulas": [{"formula": "O2", "space_group": "C2/m", "share_of_atoms": 0.727, "formation_energy_eV_per_atom": -0.068, "structure_is_from": "the Materials Project"}, {"formula": "NiCl2", "space_group": "R-3m", "share_of_atoms": 0.273, "formation_energy_eV_per_atom": -1.129, "structure_is_from": "the Materials Project"}], "energy_above_that_mixture_meV_per_atom": 164}, "notes_on_the_results": {"notes": ["DFT reaches this structure both by itself and after a learned potential has taken the relaxation's first steps. No distortion of lower symmetry was looked for, except any that an order of spins or orbitals brings, so the crystal may be unstable against one.", "Through its 6 O, Ni shares corners with 6 Cl. Through its 4 O, Cl shares corners with 3 Ni.", "The strongest bonds, judged by their lengths, form layers, and the shortest contact between those is O–O at 2.83 Å.", "The formation energy is relative to ferromagnetic fcc Ni, Cl₂ molecules and O₂ molecules.", "The relaxed crystal is itself among the listed phases, one from the Materials Project, and the Materials Project or the COD lists a sample in its space group.", "The magnetic order is undecided, since the lowest states are too close to rank with confidence.", "The band gap is indirect, from a point near k = (0.55, −0.26, 0.17) to a point near k = (0.17, 0.1, 0.5). Both edges of the gap belong to the minority spin. The least direct gap within one spin lies at a point near k = (0.4, 0.07, 0.83). Here k is in the reciprocal axes of the conventional cell."]}, "run_times": {"relaxation_and_ground_state": ["r²SCAN+rVV10 single point, 8 runs: from 3 s (11 atoms, 49 k-points, light settings) to 9 s (11 atoms, 81 k-points, spin-polarised) on 4 vCPUs (AMD EPYC), summing to 44 s.", "r²SCAN+rVV10 single point, 2 runs (22 atoms, spin-polarised, light settings): 6 s (32 k-points) and 9 s (64 k-points) on 16 vCPUs (AMD EPYC).", "r²SCAN+rVV10 relaxation, 6 runs (spin-polarised): from 6 s (11 atoms, 81 k-points, 2 steps) to 15 s (11 atoms, 64 k-points, 11 steps) on 16 vCPUs (AMD EPYC), summing to 60 s.", "r²SCAN+rVV10 single point with band energies, 2 runs (11 atoms, 338 k-points, spin-polarised): 11 s (bands at 57 k-points) and 14 s (bands at 71 k-points) on 16 vCPUs (AMD EPYC).", "Together these used 30 vCPU-minutes."]}}